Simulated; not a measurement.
{"formula": "Cu4Au3Ge", "space_group": "P4/mmm", "property": "electric field gradients and quadrupole couplings", "method": {"name": "r²SCAN", "program": "dft", "known_error": "These runs use's own PAW data, which differ from the ground state's."}, "notes": ["The gradients are for atoms at rest. Vzz is the tensor's principal value of largest size. A coupling is the size of eQVzz/h, for the isotope's tabulated quadrupole moment Q (Stone, IAEA, INDC(NDS)-0833, 2021). A site's number counts its element's sites in the structure's order.", "Spin–orbit coupling is left out, which can move the gradients at and beside Au. In our tests it moved some heavy elements' by next to nothing, and Bi's in Bi₂Se₃ by over half."], "caution": "Some of these results are doubtful; see the notes after them.", "values": {"sites": {"Cu1": {"Vzz_1e21_V_per_m2": null}, "Cu2": {"Vzz_1e21_V_per_m2": -2.12, "asymmetry": 0.0, "isotope": "63Cu", "quadrupole_coupling_size_MHz": 11.3, "highest_NQR_line_MHz": 5.63}, "Au1": {"Vzz_1e21_V_per_m2": -8.49, "asymmetry": 0.0, "Vzz_axis": "along c (towards a neighbouring Au)", "isotope": "197Au", "quadrupole_coupling_size_MHz": 112, "highest_NQR_line_MHz": 56.1}, "Au2": {"Vzz_1e21_V_per_m2": -3.51, "asymmetry": 0.0, "Vzz_axis": "along c (along its bonds to Au and Ge)", "isotope": "197Au", "quadrupole_coupling_size_MHz": 46.4, "highest_NQR_line_MHz": 23.2}, "Ge": {"Vzz_1e21_V_per_m2": -2.26, "asymmetry": 0.0, "isotope": "73Ge", "quadrupole_coupling_size_MHz": 10.7, "highest_NQR_line_MHz": 1.79}}}, "structure": {"cell": {"a": 3.202, "c": 11.239}, "sites": [["Cu", "2g", 0, 0, 0.1274], ["Cu", "2g", 0, 0, 0.3841], ["Au", "1c", 0.5, 0.5, 0], ["Au", "2h", 0.5, 0.5, 0.2539], ["Ge", "1d", 0.5, 0.5, 0.5]], "relaxed_in": "r²SCAN", "starting_structure": "a calculated one from the Alexandria database"}, "ground_state": {"method": "r²SCAN", "program": "dft", "energy_above_hull_meV_per_atom": 57, "magnetic_order": "none"}, "notes_on_the_results": {"notes": ["In 10²¹ V/m², Vzz comes out as +0.17 (asymmetry 0.00) at Cu1. That isn't given as a value, since it changes much with the k-points.", "By Löwdin's projections in the DFT code, Au1's d orbitals hold 9.77 electrons, and dxy + dx²−y² − (dxz + dyz)/2 − dz² is +0.02, with z along the axis of Vzz; Au2's d orbitals hold 9.74 electrons, and dxy + dx²−y² − (dxz + dyz)/2 − dz² is +0.04, with z along the axis of Vzz. These counts move charge from anions to cations, so they compare only between sites with like neighbours, and to about 0.03 electron. A positive imbalance makes Vzz more positive, but uneven p orbitals, which aren't counted, often outweigh it.", "The gradient at Au1 and Au2 is less sure than the known error says. Those of linear gold(I) were 11 to 38% too small, and those of square-planar gold(III) up to 1.9 mm/s off, most of all where the measured one is near zero.", "At Cu2 and Ge, a coarser mesh of k-points may change the gradient by up to a quarter, or by 0.04 × 10²¹ V/m² where it is small."]}, "run_times": {"this_property": ["r²SCAN single point with electric field gradients (8 atoms, 3,240 k-points): 3.0 min on 4 vCPUs (Intel Xeon).", "r²SCAN single point with electric field gradients on a coarser k-mesh as a check (8 atoms, 1,568 k-points): 56 s on 4 vCPUs (Intel Xeon).", "r²SCAN single point (8 atoms, 726 k-points): 20 s on 4 vCPUs (AMD EPYC).", "Together these used 17 vCPU-minutes."]}}